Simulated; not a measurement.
{"formula": "Co2Rh", "space_group": "C2/m", "property": "relaxed structure and formation energy", "method": {"name": "r²SCAN", "program": "dft", "known_error": "On magnetic metals in our tests, it missed measured formation enthalpies by 0.08 eV per atom and volumes by 2% on average. Its competing phases and elements may have used any of our builds. Put on one zero, their energies agreed within 0.13 meV per atom in nine of ten, but about one magnetic run in fifty ended in another state."}, "notes": ["A learned potential took the relaxation's first steps, and DFT finished it. No distortion of lower symmetry was looked for, except any that an order of spins or orbitals brings, so the crystal may be unstable against one.", "The hull is built from a list of measured and predicted phases of these elements, in the same method. Most of those were relaxed by a learned potential and then loosely by DFT, which in a few left the potential's cell as it was.", "In our tests the cohesive energies of 22 transition metals missed by 0.4 eV per atom on average, and a compound carries its elements' errors in proportion.", "The states at the Fermi level are averaged over about 0.1 eV.", "A label such as Co1 counts that element's sites, in the structure's order.", "The formation energy is relative to ferromagnetic fcc Co (lower in r²SCAN than its usual form) and fcc Rh.", "Our list of phases has no other structure of this formula, so none was compared.", "r²SCAN puts the magnetic metals Cr, Fe and Co too low in energy beside many of their compounds, so one that has been made can seem unstable, most of all where that element is among its competing phases. In our tests, the formation energies of CoSb, Co₂P, Zr₂Co, HfCo₂, FeGe, FeSi and Cr₃Si lay about 0.1 to 0.2 eV per atom above measured ones, but those of Pt's alloys with Cr or Fe (CrPt₃, FePt, FePt₃ and Fe₃Pt) lay about as far below.", "The calculation leaves out spin–orbit coupling, which is strong on Rh, and can change or remove the moments, and with them the order and any gap.", "r²SCAN can give a metal moments that are too large, or that the real one lacks, and can choose the wrong order."], "structure": {"cell": {"a": 9.15, "b": 2.752, "c": 6.073, "beta": 108.82}, "sites": [["Co", "4i", 0.0259, 0, 0.2495], ["Co", "4i", 0.346, 0, 0.9589], ["Rh", "4i", 0.3323, 0, 0.3851]], "relaxed_in": "r²SCAN", "before_relaxation": {"source": "a calculated one from the Alexandria database", "space_group": "C2/m", "cell": {"a": 9.4, "b": 2.629, "c": 6.175, "beta": 105.67}, "sites": [["Co", "4i", 0.0303, 0, 0.2848], ["Co", "4i", 0.3623, 0, 0.9732], ["Rh", "4i", 0.3146, 0, 0.3622]]}}, "values": {"formation_energy_eV_per_atom": -0.011, "energy_above_hull_meV_per_atom": 10, "cohesive_energy_eV_per_atom": 4.98, "band_gap_eV": 0.0, "states_at_fermi_level_per_eV_per_atom": 0.78, "unenhanced_sommerfeld_coefficient_mJ_per_K2_per_mol_of_atoms": 1.85, "density_g_per_cm3": 10.13, "volume_Å3_per_atom": 12.06, "magnetic_order": "ferromagnetic", "kind_of_order_is_decided_in_this_method": true, "net_moment_μB_per_formula_unit": 4.88, "dimensions_of_bonding": 3, "is_polar": false, "nearest_neighbours_Å": {"Co–Co": 2.41, "Co–Rh": 2.58}, "neighbours": {"Co1": "6 Co (2 at 2.41, 2 at 2.42 and 2 at 2.75 Å) and 5 Rh (4 at 2.58 and 1 at 2.66 Å)", "Co2": "9 Co at 2.41 to 2.75 Å and 3 Rh (2 at 2.59 and 1 at 2.63 Å) [distorted anticuboctahedron]", "Rh": "8 Co at 2.58 to 2.66 Å and 5 Rh (2 at 2.73, 2 at 2.75 and 1 at 2.93 Å)"}, "lowest_mixture_of_other_formulas": [{"formula": "Co7Rh6", "space_group": "R-3m", "share_of_atoms": 0.722, "formation_energy_eV_per_atom": -0.029, "structure_is_from": "our own calculations"}, {"formula": "Co", "share_of_atoms": 0.278}], "energy_above_that_mixture_meV_per_atom": 10}, "run_times": {"relaxation_and_ground_state": ["The learned potential PET-OMat, first guess at the structure, which DFT may not use (6 atoms): 8 s on 4 vCPUs (AMD EPYC).", "r²SCAN single point, 27 runs: from 9 s (6 atoms, 120 k-points, spin-polarised) to 80 s (12 atoms, 240 k-points, spin-polarised, light settings) on 4 vCPUs, summing to 14 min.", "r²SCAN single point, 11 runs (spin-polarised): from 8 s (12 atoms, 240 k-points, light settings) to 40 s (6 atoms, 1,440 k-points) on 16 vCPUs, summing to 2.6 min.", "r²SCAN relaxation, 2 runs (6 atoms, 540 k-points, spin-polarised): 64 s (8 steps) and 70 s (10 steps) on 4 vCPUs.", "r²SCAN relaxation (12 atoms, 324 k-points, spin-polarised, 7 steps): 4 s on one H100 GPU.", "r²SCAN relaxation (12 atoms, 324 k-points, spin-polarised, 7 steps): 17 s on 16 vCPUs (AMD EPYC).", "r²SCAN single point, 4 runs (spin-polarised, light settings): from 30 s (6 atoms, 480 k-points) to 1.9 min (12 atoms, 240 k-points) on 4 vCPUs (Intel Xeon 6975P-C), summing to 4.3 min.", "r²SCAN single point with band energies, 2 runs (6 atoms, 1,440 k-points, spin-polarised): 40 s (bands at 389 k-points) and 1.8 min (bands at 388 k-points) on 4 vCPUs.", "Together these used 2.3 vCPU-hours and 4 s of an H100."]}}